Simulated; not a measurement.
{"material": "NiAs on GaN(000-1)", "family": "contacts to nitride semiconductors", "design": {"semiconductor": "GaN", "face": "(000-1)", "contact": "NiAs"}, "name": "NiAs on GaN(000-1)", "semiconductor": "GaN", "semiconductor_face": "(000-1)", "contact": "NiAs", "contact_structure": "NiAs type", "contact_space_group": "P6_3/mmc", "spin": "none, so any magnetic order is left out", "terminating_element": null, "segregated_element": null, "method": "Periodic cells of alternating semiconductor and contact, each with two interfaces and its own orientation of the contact, which takes the strain. The learned potential PET-MAD chose each cell's endings and arrangement. Our DFT code then relaxed all but the semiconductor's middle in r²SCAN (PAW, 480 eV). A barrier joins r²SCAN's Fermi level to the bulk's HSE06 band edges through the electrostatic potential in that middle, with spin–orbit coupling in the valence edge. It is the named face's, and the interface energy is the mean of that face's and the opposite one's. The interface energy is against the bulk semiconductor and the strained contact, whose strain energy is the learned potential's, at the chemical potentials given, which are in the middle of any range that is left free, and against the pure element for any added atoms. That with no reservoir has each cell at the potentials that favour it least, of those that the two crystals allow. A relaxation has settled once its forces are under 0.12 eV/Å and the next step promises under 0.03 eV, or once they are under 0.35 eV/Å and two steps have gained under 0.03 eV.", "check_against_measurements": {"summary": "This method failed its comparison with measurements on such contacts. Against published electron barriers of 13 contacts on GaN and AlN, it was 1.16 eV off (root mean square), though studies of n-type and p-type layers differ by more than that among themselves. Within one study, the difference between two contacts was 1.00 eV off, which is worse than the 0.42 eV of predicting none. AlGaN₂, BN, most compounds and interface energies are unchecked. That comparison came before the search was made to favour stoichiometric faces, and a rerun of most of its cases was still worse than predicting none. The calculated gaps of GaN and AlN are 3.15 and 5.61 eV, against a measured 3.43 (Liu et al., MRS Proceedings) and 6.02 (Physical Review B 82, 075208, 2010). So these values are this method's, and aren't known to be a real contact's.", "properties": {}}, "notes": ["with one cell, the barrier is that of the arrangement found, and another search could give a different one", "on this polar face the barrier is rough, as the potential's slope in the semiconductor's middle is followed in a straight line to the face", "arsenic's chemical potential is against its layers as r²SCAN relaxed them, which lie much further apart than in grey arsenic", "every interface is clean and at 0 K; the search lets the outer 3 to 4 Å of each crystal mix, which for a reactive metal can take up most or all of the contact, as that may be only 11 Å thick", "the search is short and can miss the lowest arrangement, and the barriers have no image lowering or band bending", "the k-mesh is shifted to leave out the zone's centre, so states at a band's very edge aren't sampled; a negative barrier means that the Fermi level lies in the band, and its size is rough", "VASP supplied the band edges' small steps from the k-mesh to the true extrema, and the spin–orbit shift", "in choosing the cells, any more or less N than a stoichiometric face has was priced at whichever end of the semiconductor's range of chemical potentials favours it least", "the search could add or remove outer atoms, so the element that meets the contact needn't be the one that usually ends this face"], "electron_barrier_eV": 1.68, "hole_barrier_eV": 1.47, "hse06_band_gap_eV": 3.15, "interface_energy_J_per_m2": 1.49, "interface_energy_with_no_reservoir_J_per_m2": 1.68, "values_are": "means over the cells", "cells_without_a_result": 0, "barrier_standard_error_eV": 0.27, "barrier_standard_error_is": "from the 0.27 eV by which such a contact's cells usually scatter", "chemical_potentials_against_the_elements_eV": {"Ga": -0.65, "N": -0.65, "Ni": -0.29, "As": -0.29}, "cells": [{"contact_face": "(0001)", "contact_strains_percent": [2.2, 2.2], "area_angstrom2": 35.2, "formula": "As15Ga36N36Ni18", "electron_barrier_eV": 1.68, "hole_barrier_eV": 1.47, "interface_energy_J_per_m2": 1.49, "rough_electron_barrier_at_the_opposite_face_eV": 0.69, "k_mesh": [6, 6, 1], "largest_force_eV_per_angstrom": 0.08, "relaxation_settled": true, "thickest_mixed_layer_angstrom": 0.0, "contact_atoms": 33, "contact_atoms_over_3.6_angstrom_from_the_semiconductors": 22, "structure_from_the_learned_potential": {"lattice_angstrom": [[6.377, 0.0, 0.0], [3.188, 5.523, 0.0], [-0.906, 0.721, 36.891]], "species": ["As", "As", "As", "Ni", "Ni", "Ni", "Ni", "As", "As", "As", "Ga", "Ga", "Ga", "Ga", "N", "N", "N", "N", "Ga", "Ga", "Ga", "Ga", "N", "N", "N", "N", "Ga", "Ga", "Ga", "Ga", "N", "N", "N", "N", "Ga", "Ga", "Ga", "Ga", "N", "N", "N", "N", "Ga", "Ga", "Ga", "Ga", "N", "N", "N", "N", "Ga", "Ga", "Ga", "Ga", "N", "N", "N", "N", "Ga", "Ga", "Ga", "Ga", "N", "N", "N", "N", "Ga", "Ga", "Ga", "Ga", "N", "N", "N", "N", "Ga", "Ga", "Ga", "Ga", "N", "N", "N", "N", "Ni", "Ni", "As", "Ni", "As", "As", "Ni", "Ni", "Ni", "Ni", "Ni", "As", "As", "As", "Ni", "Ni", "Ni", "As", "As", "As", "Ni", "Ni", "Ni"], "cartesian_positions_angstrom": [[5.4, 1.508, -15.724], [5.364, 5.215, -15.686], [2.186, 3.34, -15.76], [6.544, 3.465, -14.42], [3.299, 1.662, -14.392], [5.778, 1.129, -13.409], [4.896, 5.347, -13.392], [4.521, 3.119, -13.071], [7.234, 5.22, -13.041], [1.437, 2.093, -13.012], [6.389, 5.48, -10.68], [4.766, 2.754, -10.65], [7.985, 2.744, -10.631], [6.392, 0.045, -10.835], [3.172, 3.734, -10.085], [4.794, 0.913, -10.059], [6.375, 3.647, -10.04], [1.61, 0.885, -10.042], [6.375, 3.671, -8.07], [3.181, 3.702, -8.098], [4.789, 0.915, -8.091], [1.597, 0.903, -8.081], [7.977, 2.753, -7.475], [4.768, 2.761, -7.475], [6.376, 0.003, -7.456], [6.384, 5.513, -7.465], [0.0, 0.001, -5.496], [1.598, 2.759, -5.505], [3.192, -0.002, -5.5], [4.778, 2.761, -5.505], [4.782, 0.921, -4.876], [6.376, 3.677, -4.881], [1.596, 0.919, -4.876], [3.187, 3.681, -4.876], [4.783, 0.92, -2.917], [6.377, 3.682, -2.917], [1.594, 0.92, -2.917], [3.188, 3.682, -2.917], [0.0, 0.0, -2.277], [1.594, 2.761, -2.277], [3.188, 0.0, -2.277], [4.783, 2.761, -2.277], [0.0, 0.0, -0.32], [1.594, 2.761, -0.32], [3.188, 0.0, -0.32], [4.783, 2.761, -0.32], [4.783, 0.92, 0.32], [6.377, 3.682, 0.32], [1.594, 0.92, 0.32], [3.188, 3.682, 0.32], [4.783, 0.92, 2.277], [6.377, 3.682, 2.277], [1.594, 0.92, 2.277], [3.188, 3.682, 2.277], [0.0, 0.0, 2.917], [1.594, 2.761, 2.917], [3.188, 0.0, 2.917], [4.783, 2.761, 2.917], [0.004, 0.001, 4.872], [1.592, 2.765, 4.866], [3.188, 0.001, 4.869], [4.784, 2.764, 4.867], [4.783, 0.923, 5.495], [6.376, 3.683, 5.516], [1.597, 0.928, 5.507], [3.186, 3.678, 5.506], [4.778, 0.922, 7.442], [3.182, 3.667, 7.456], [1.608, 0.937, 7.462], [6.374, 3.689, 7.476], [3.194, 5.518, 8.04], [3.194, 0.009, 8.095], [4.776, 2.755, 8.101], [7.964, 2.772, 8.138], [0.012, 0.025, 9.96], [4.806, 2.719, 10.064], [3.214, 0.016, 10.072], [7.912, 2.778, 10.131], [1.595, 0.921, 10.636], [4.832, 0.89, 10.68], [3.19, 3.68, 10.672], [6.323, 3.718, 10.706], [1.408, 0.613, 12.505], [5.302, 0.602, 12.555], [3.422, 4.097, 12.523], [5.823, 3.98, 12.57], [6.644, 2.211, 13.63], [3.365, 0.428, 13.633], [8.005, 4.069, 13.998], [4.289, 2.527, 14.007], [2.102, 1.828, 15.086], [5.8, 0.64, 15.095], [5.619, 4.424, 15.093], [7.717, 4.059, 16.284], [1.245, 0.32, 16.545], [4.445, 2.27, 16.293], [5.469, 0.328, 17.554], [2.368, 2.252, 17.554], [5.541, 3.986, 17.537], [3.416, 0.364, 18.799], [6.581, 2.2, 18.795], [3.382, 4.047, 18.834], [5.546, 0.381, 20.088], [2.318, 2.173, 20.001], [5.509, 4.057, 19.984]]}, "structure_relaxed_in_r2scan": {"lattice_angstrom": [[6.377, 0.0, 0.0], [3.188, 5.523, 0.0], [-1.016, 0.812, 36.902]], "species": ["As", "As", "As", "Ni", "Ni", "Ni", "Ni", "As", "As", "As", "Ga", "Ga", "Ga", "Ga", "N", "N", "N", "N", "Ga", "Ga", "Ga", "Ga", "N", "N", "N", "N", "Ga", "Ga", "Ga", "Ga", "N", "N", "N", "N", "Ga", "Ga", "Ga", "Ga", "N", "N", "N", "N", "Ga", "Ga", "Ga", "Ga", "N", "N", "N", "N", "Ga", "Ga", "Ga", "Ga", "N", "N", "N", "N", "Ga", "Ga", "Ga", "Ga", "N", "N", "N", "N", "Ga", "Ga", "Ga", "Ga", "N", "N", "N", "N", "Ga", "Ga", "Ga", "Ga", "N", "N", "N", "N", "Ni", "Ni", "As", "Ni", "As", "As", "Ni", "Ni", "Ni", "Ni", "Ni", "As", "As", "As", "Ni", "Ni", "Ni", "As", "As", "As", "Ni", "Ni", "Ni"], "cartesian_positions_angstrom": [[5.448, 1.452, -15.744], [5.394, 5.183, -15.678], [2.22, 3.307, -15.755], [6.51, 3.403, -14.406], [3.287, 1.621, -14.378], [5.789, 1.09, -13.389], [4.895, 5.335, -13.384], [4.51, 3.1, -13.09], [7.216, 5.18, -13.054], [1.442, 2.094, -13.007], [6.393, 5.492, -10.691], [4.76, 2.779, -10.662], [7.982, 2.755, -10.638], [6.378, 0.068, -10.846], [3.168, 3.75, -10.084], [4.782, 0.936, -10.055], [6.374, 3.66, -10.036], [1.611, 0.895, -10.046], [6.372, 3.678, -8.077], [3.177, 3.713, -8.107], [4.784, 0.926, -8.097], [1.595, 0.909, -8.09], [7.975, 2.76, -7.474], [4.765, 2.772, -7.472], [6.373, 0.014, -7.454], [6.381, 5.521, -7.462], [0.0, 0.007, -5.498], [1.598, 2.764, -5.508], [3.192, 0.003, -5.502], [4.778, 2.767, -5.508], [4.783, 0.927, -4.875], [6.378, 3.682, -4.88], [1.598, 0.924, -4.876], [3.188, 3.687, -4.875], [4.783, 0.92, -2.917], [6.377, 3.682, -2.917], [1.594, 0.92, -2.917], [3.188, 3.682, -2.917], [0.0, 0.0, -2.277], [1.594, 2.761, -2.277], [3.188, 0.0, -2.277], [4.783, 2.761, -2.277], [0.0, 0.0, -0.32], [1.594, 2.761, -0.32], [3.188, 0.0, -0.32], [4.783, 2.761, -0.32], [4.783, 0.92, 0.32], [6.377, 3.682, 0.32], [1.594, 0.92, 0.32], [3.188, 3.682, 0.32], [4.783, 0.92, 2.277], [6.377, 3.682, 2.277], [1.594, 0.92, 2.277], [3.188, 3.682, 2.277], [0.0, 0.0, 2.917], [1.594, 2.761, 2.917], [3.188, 0.0, 2.917], [4.783, 2.761, 2.917], [0.008, 0.003, 4.876], [1.596, 2.767, 4.87], [3.193, 0.003, 4.873], [4.789, 2.766, 4.872], [4.789, 0.924, 5.495], [6.382, 3.686, 5.514], [1.603, 0.93, 5.504], [3.192, 3.681, 5.504], [4.784, 0.923, 7.446], [3.188, 3.67, 7.459], [1.615, 0.94, 7.461], [6.379, 3.69, 7.478], [3.204, 5.522, 8.038], [3.199, 0.013, 8.094], [4.782, 2.756, 8.096], [7.971, 2.774, 8.138], [0.027, 0.038, 9.96], [4.816, 2.722, 10.06], [3.226, 0.02, 10.072], [7.925, 2.788, 10.13], [1.61, 0.934, 10.652], [4.844, 0.892, 10.669], [3.206, 3.695, 10.665], [6.334, 3.719, 10.691], [1.47, 0.667, 12.53], [5.339, 0.591, 12.557], [3.45, 4.124, 12.51], [5.821, 3.963, 12.568], [6.602, 2.197, 13.682], [3.429, 0.336, 13.658], [8.037, 3.98, 14.004], [4.247, 2.501, 13.966], [2.098, 1.71, 15.028], [5.702, 0.608, 15.126], [5.589, 4.38, 15.123], [7.711, 4.089, 16.305], [1.214, 0.321, 16.574], [4.406, 2.305, 16.275], [5.442, 0.373, 17.574], [2.355, 2.266, 17.533], [5.538, 3.955, 17.553], [3.392, 0.361, 18.771], [6.579, 2.203, 18.808], [3.367, 4.03, 18.885], [5.478, 0.421, 20.098], [2.311, 2.174, 20.034], [5.497, 4.11, 20.013]]}}], "notes_on_the_results": {"notes": ["the search could add or remove atoms at the chemical potentials given, as if from a reservoir, and the interface energy includes what that gained; had the two crystals been their only source, with pure elements left over, the same cells would give 1.68 J/m², or less if those elements reacted in turn"]}, "run_times": ["structure search with the learned potential PET-MAD (105 atoms): 793 s on 16 vCPUs (AMD EPYC).", "r²SCAN relaxation in our DFT code (105 atoms): 73 s on 16 vCPUs (AMD EPYC).", "r²SCAN single point in our DFT code (105 atoms): 388 s on 16 vCPUs (AMD EPYC)."]}